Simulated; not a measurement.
{"formula": "NaAuSe2", "space_group": "P2_1/c", "property": "Seebeck coefficient against doping and temperature", "of": {"carriers": "holes"}, "method": {"name": "Boltzmann equation at a constant relaxation time, on HSE06's bands with spin–orbit coupling, as our own script fitted them to its levels and r²SCAN's", "program": "The DFT code and BoltzTraP2 26.3.1", "known_error": "In our only tests with gaps over 1 eV in r²SCAN, on three oxides and TiCoSb, whose gaps reach 2.2 eV, it fell short of all 14 measured coefficients, typically by a third."}, "notes": ["BoltzTraP2 interpolated the bands from 502 k-points that symmetry leaves distinct, and misses further points near the edges by about 1 meV.", "Each mass is that of one parabolic band with as many holes and the same conductivity or Seebeck coefficient.", "The values without an axis are for grains of all orientations side by side. In so low a symmetry the axes are the conductivity's principal ones, which are found anew at each doping and temperature.", "While one sign of carrier conducts, the coefficient depends on how the relaxation time changes with energy, and not on its length. The second set of values has scattering in proportion to the density of states, which in doped crystals missed measurements by more, nearly always falling short, and sometimes had the wrong sign.", "Doping only moves the Fermi level in the static crystal's bands, which is crude at 10²¹ per cm³. Phonon drag and polarons are left out, and whether the crystal can be so doped or so heated isn't calculated.", "The remaining notes are on the crystal's structure and ground state.", "The gap in r²SCAN is typically 20 to 30% too narrow, by our tests."], "caution": "Some of these results are doubtful; see the notes after them.", "values": {"net_doping_per_cm3": [1e+18, 1e+19, 1e+20, 1e+21], "seebeck_coefficient_microvolt_per_K": {"300 K": [551, 356, 188, 91], "600 K": [697, 499, 308, 145], "900 K": [757, 562, 366, 180]}, "seebeck_coefficient_with_scattering_by_density_of_states_microvolt_per_K": {"300 K": [451, 257, 88, 11], "600 K": [579, 381, 191, 49], "900 K": [655, 459, 264, 95]}, "seebeck_coefficient_by_axis_microvolt_per_K": {"best conducting": {"300 K": [547, 353, 182, 82], "600 K": [688, 490, 299, 138], "900 K": [750, 554, 358, 174]}, "second": {"300 K": [534, 339, 168, 108], "600 K": [684, 487, 299, 157], "900 K": [764, 571, 376, 188]}, "third": {"300 K": [594, 400, 235, 87], "600 K": [731, 533, 337, 144], "900 K": [762, 565, 367, 180]}}, "conductivity_over_relaxation_time_1e18_per_ohm_m_s": {"300 K": [0.02, 0.2, 1.8, 12], "600 K": [0.013, 0.13, 1.3, 10], "900 K": [0.0096, 0.096, 0.94, 8.1]}, "conductivity_over_relaxation_time_by_axis_1e18_per_ohm_m_s": {"best conducting": {"300 K": [0.031, 0.3, 2.7, 17], "600 K": [0.019, 0.19, 1.8, 14], "900 K": [0.013, 0.13, 1.3, 11]}, "second": {"300 K": [0.02, 0.2, 1.7, 11], "600 K": [0.011, 0.11, 1.1, 8.9], "900 K": [0.0081, 0.081, 0.8, 7.2]}, "third": {"300 K": [0.01, 0.1, 1.0, 8.9], "600 K": [0.0094, 0.094, 0.93, 7.6], "900 K": [0.0075, 0.075, 0.73, 6.2]}}, "undoped_seebeck_coefficient_microvolt_per_K": {"900 K": -343}, "undoped_seebeck_coefficient_with_scattering_by_density_of_states_microvolt_per_K": {"900 K": -181}, "undoped_seebeck_coefficient_by_axis_microvolt_per_K": {"best conducting": {"900 K": -579}, "second": {"900 K": -223}, "third": {"900 K": -48}}, "undoped_conductivity_over_relaxation_time_1e18_per_ohm_m_s": {"900 K": 0.00078}, "undoped_conductivity_over_relaxation_time_by_axis_1e18_per_ohm_m_s": {"best conducting": {"900 K": 0.001}, "second": {"900 K": 0.0009}, "third": {"900 K": 0.00043}}, "undoped_carriers_of_each_sign_per_cm3": {"900 K": 2.7e+16}, "fermi_level_below_the_valence_band_top_eV": {"300 K": [-0.1, -0.03, 0.04, 0.15], "600 K": [-0.28, -0.16, -0.03, 0.11], "900 K": [-0.49, -0.31, -0.13, 0.07]}, "conductivity_mass_in_electron_masses": {"300 K": [1.4, 1.4, 1.6, 2.3], "600 K": [2.1, 2.1, 2.2, 2.8], "900 K": [2.9, 2.9, 3.0, 3.5]}, "seebeck_mass_in_electron_masses": {"300 K": [1.6, 1.6, 1.9, 3.2], "600 K": [2.4, 2.4, 2.5, 2.9], "900 K": [2.6, 2.6, 2.6, 2.7]}, "highest_power_factor_over_relaxation_time_1e10_W_per_m_K2_s": {"300 K": 9.9, "600 K": 21, "900 K": 26}, "doping_at_that_power_factor_per_cm3": {"300 K": 9e+20, "600 K": 8e+20, "900 K": 1e+21}, "seebeck_coefficient_at_that_power_factor_microvolt_per_K": {"300 K": 94, "600 K": 157, "900 K": 180}, "with_a_coefficient_of_at_least_100_microvolt_per_K": {"highest_power_factor_over_relaxation_time_1e10_W_per_m_K2_s": {"300 K": 9.9}, "doping_at_that_power_factor_per_cm3": {"300 K": 8e+20}, "seebeck_coefficient_at_that_power_factor_microvolt_per_K": {"300 K": 100}}, "gap_of_these_bands_eV": 1.56}, "structure": {"cell": {"a": 7.006, "b": 8.467, "c": 6.78, "beta": 104.84}, "sites": [["Na", "4e", 0.23, 0.1317, 0.012], ["Au", "4e", 0.2831, 0.6311, 0.9937], ["Se", "4e", 0.0855, 0.6695, 0.253], ["Se", "4e", 0.4811, 0.0765, 0.7138]], "relaxed_in": "r²SCAN", "starting_structure": "a measured one from the Crystallography Open Database"}, "ground_state": {"method": "r²SCAN", "program": "dft", "energy_above_hull_meV_per_atom": 0, "magnetic_order": "none"}, "notes_on_the_results": {"notes": ["The bands are r²SCAN's, corrected by a fit to HSE06's own levels at 48 k-points. Near the edges the fit misses a point that is left out of it by about 11 meV, on average.", "The bands have a gap of 1.56 eV, against a gap of 1.11 eV in r²SCAN with spin–orbit coupling.", "Within 0.3 eV of their top, the valence bands have maxima at Γ (one valley), at a point near k = (0.03, 0, 0.08) (2 valleys, 0.14 eV lower), at Γ (one valley, 0.23 eV lower), at a point near k = (0.1, 0.5, −0.28) (2 valleys, 0.27 eV lower) and further off at other points. Here k is in the reciprocal axes of the conventional cell. Near the valence band's top the fit misses one of HSE06's own levels by 29 meV, so a valley there may be only the fit's, and the holes' masses and coefficients may be well off. Valleys with a barrier of under 15 meV between them count as one.", "The undoped values hang on the gap, and the coefficient above all on the assumption that electrons and holes have the same relaxation time. At 900 K they hold only for a perfect crystal, since a real one's defects can outnumber so few carriers. At 300 and 600 K the gap is too wide for the sums to give them.", "The highest power factor is sought among the dopings of 10¹⁷ to 10²¹ per cm³ that give the coefficient the carriers' own sign, and leave the Fermi level within 0.5 eV of the gap. At 900 K it is still rising at one of those limits. At 300 K its coefficient is under 100 μV/K in size, so the carriers' own conduction of heat would leave a poor thermoelectric.", "The remaining notes are on the crystal's structure and ground state.", "Learned potentials relaxed some other structures of this formula and put them higher, and DFT didn't calculate them, so one may still be lower."]}, "run_times": {"this_property": ["r²SCAN+SOC single point with band energies, 12 runs (16 atoms, 36 k-points): from 12 s (bands at 6 k-points) to 2.2 min (bands at 63 k-points) on 16 vCPUs, summing to 13 min.", "Gaussian-process model of a hybrid's correction to the bands, 4 runs: 3 to 5 s each on 4 vCPUs (Intel Xeon), summing to 15 s.", "HSE06+SOC single point with band energies, 7 runs (16 atoms, 12 k-points, bands at 6 k-points, light settings): 1.9 to 3.9 min each on 32 vCPUs (Intel Xeon), summing to 18 min.", "BoltzTraP2, band interpolation and Boltzmann transport (16 atoms, 13 bands, 502 irreducible k-points): 7 s on 4 vCPUs (Intel Xeon).", "BoltzTraP2, band interpolation and search for valleys (16 atoms, 13 bands, 502 irreducible k-points): 3 s on 4 vCPUs (Intel Xeon).", "Together these used 13 vCPU-hours."]}}